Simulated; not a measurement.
{"formula": "BaLaMnSnO6", "space_group": "Cm", "property": "infrared spectrum", "method": {"name": "r²SCAN+U (U = 1.7 eV on Mn), from the harmonic vibrations at Γ and the Born charges, with those charges from Berry phases, and with the electronic permittivity in HSE06", "program": "dft", "known_error": "In our tests of r²SCAN on 200 measured infrared and Raman lines of 41 crystals, half of the frequencies were within 1.6% and nine in ten within 7%, soft ones worst, but no intensity was compared with a measurement; none of those tests was on a magnet."}, "notes": ["In our tests HSE06's electronic permittivity was 5% below the measured one in MnO, and 7 to 25% below PBEsol+U's in four oxides.", "By symmetry, the optical modes are 16A′ + 11A″, seen in both Raman and infrared spectra.", "Only a few kinds of bond are examined in naming a mode's motion, so it may also stretch others.", "The lines are at their harmonic, transverse frequencies, and a negative one is imaginary. Stability away from Γ wasn't calculated. Intensities are areas, averaged over directions and for a mole of the formula as it's written. A relative one has the largest as 100. Brackets give the direction of the field that is absorbed. Only the main shares of the kinetic energy are given.", "The values leave out spin–orbit coupling.", "The remaining notes are on the crystal's structure and ground state.", "In our tests on oxides, the gap in r²SCAN with a U missed measured ones by 0.5 eV on average, and was about as often too wide as too narrow.", "r²SCAN+U can choose the wrong magnetic order, or give one to a crystal that really has none."], "caution": "Some of these results are doubtful; see the notes after them.", "values": {"infrared_active_lines": 27, "strongest_line_cm-1": null, "as_calculated_for_the_unstable_structure": {"strongest_line_cm-1": 293, "its_intensity_km_per_mol": 1446, "total_intensity_km_per_mol": 9071, "highest_polar_longitudinal_frequency_cm-1": 715, "lines": [{"frequency_cm-1": -61, "symmetry": "A″ (∥ b)", "relative_intensity": 21, "raman_active": true, "kinetic_energy": "O 72%, La 25%"}, {"frequency_cm-1": 117, "symmetry": "A″ (∥ b)", "relative_intensity": 0, "raman_active": true, "kinetic_energy": "O 98%"}, {"frequency_cm-1": 119, "symmetry": "A′ (⊥ b)", "relative_intensity": 5, "raman_active": true, "kinetic_energy": "La 62%, Ba 36%"}, {"frequency_cm-1": 134, "symmetry": "A″ (∥ b)", "relative_intensity": 4, "raman_active": true, "kinetic_energy": "La 46%, O 39%"}, {"frequency_cm-1": 144, "symmetry": "A′ (⊥ b)", "relative_intensity": 6, "raman_active": true, "kinetic_energy": "La 58%, Ba 36%"}, {"frequency_cm-1": 148, "symmetry": "A″ (∥ b)", "relative_intensity": 9, "raman_active": true, "kinetic_energy": "Ba 62%, Sn 19%"}, {"frequency_cm-1": 151, "symmetry": "A′ (⊥ b)", "relative_intensity": 21, "raman_active": true, "kinetic_energy": "Ba 35%, Sn 21%, O 17%"}, {"frequency_cm-1": 162, "symmetry": "A′ (⊥ b)", "relative_intensity": 11, "raman_active": true, "kinetic_energy": "Ba 41%, Sn 28%"}, {"frequency_cm-1": 219, "symmetry": "A′ (⊥ b)", "relative_intensity": 17, "raman_active": true, "kinetic_energy": "Mn 70%, O 17%", "motion": "stretches Mn–O"}, {"frequency_cm-1": 241, "symmetry": "A″ (∥ b)", "relative_intensity": 18, "raman_active": true, "kinetic_energy": "O 90%"}, {"frequency_cm-1": 250, "symmetry": "A′ (⊥ b)", "relative_intensity": 2, "raman_active": true, "kinetic_energy": "O 91%"}, {"frequency_cm-1": 258, "symmetry": "A″ (∥ b)", "relative_intensity": 58, "raman_active": true, "kinetic_energy": "O 69%, Sn 29%"}, {"frequency_cm-1": 278, "symmetry": "A′ (⊥ b)", "relative_intensity": 69, "raman_active": true, "kinetic_energy": "O 45%, Sn 43%"}, {"frequency_cm-1": 280, "symmetry": "A″ (∥ b)", "relative_intensity": 13, "raman_active": true, "kinetic_energy": "O 83%"}, {"frequency_cm-1": 293, "symmetry": "A′ (⊥ b)", "relative_intensity": 100, "raman_active": true, "kinetic_energy": "O 67%, Sn 29%"}, {"frequency_cm-1": 335, "symmetry": "A′ (⊥ b)", "relative_intensity": 53, "raman_active": true, "kinetic_energy": "O 78%, Mn 20%"}, {"frequency_cm-1": 340, "symmetry": "A″ (∥ b)", "relative_intensity": 18, "raman_active": true, "kinetic_energy": "Mn 64%, O 28%"}, {"frequency_cm-1": 351, "symmetry": "A″ (∥ b)", "relative_intensity": 0, "raman_active": true, "kinetic_energy": "O 99%"}, {"frequency_cm-1": 361, "symmetry": "A′ (⊥ b)", "relative_intensity": 18, "raman_active": true, "kinetic_energy": "O 52%, Mn 43%"}, {"frequency_cm-1": 381, "symmetry": "A′ (⊥ b)", "relative_intensity": 1, "raman_active": true, "kinetic_energy": "O 100%"}, {"frequency_cm-1": 399, "symmetry": "A′ (⊥ b)", "relative_intensity": 0, "raman_active": true, "kinetic_energy": "O 99%"}, {"frequency_cm-1": 444, "symmetry": "A″ (∥ b)", "relative_intensity": 0, "raman_active": true, "kinetic_energy": "O 100%", "motion": "stretches Sn–O and Mn–O"}, {"frequency_cm-1": 471, "symmetry": "A′ (⊥ b)", "relative_intensity": 1, "raman_active": true, "kinetic_energy": "O 100%", "motion": "stretches Sn–O and Mn–O"}, {"frequency_cm-1": 567, "symmetry": "A″ (∥ b)", "relative_intensity": 83, "raman_active": true, "kinetic_energy": "O 91%", "motion": "stretches Mn–O and Sn–O"}, {"frequency_cm-1": 569, "symmetry": "A′ (⊥ b)", "relative_intensity": 31, "raman_active": true, "kinetic_energy": "O 90%", "motion": "stretches Sn–O"}, {"frequency_cm-1": 593, "symmetry": "A′ (⊥ b)", "relative_intensity": 65, "raman_active": true, "kinetic_energy": "O 94%", "motion": "stretches Mn–O and Sn–O"}, {"frequency_cm-1": 702, "symmetry": "A′ (⊥ b)", "relative_intensity": 2, "raman_active": true, "kinetic_energy": "O 100%", "motion": "stretches Sn–O and Mn–O"}]}}, "structure": {"cell": {"a": 10.02, "b": 5.616, "c": 5.641, "beta": 122.98}, "sites": [["Ba", "2a", 0, 0, 0], ["La", "2a", 0.495, 0, 0.4756], ["Mn", "2a", 0.7513, 0, 0.2525], ["Sn", "2a", 0.2482, 0, 0.7442], ["O", "2a", 0.0096, 0, 0.5492], ["O", "2a", 0.4839, 0, 0.89], ["O", "4b", 0.2105, 0.2702, 0.4616], ["O", "4b", 0.2858, 0.244, 0.0557]], "relaxed_in": "r²SCAN+U (U = 1.7 eV on Mn)", "starting_structure": "a calculated one from the Alexandria database"}, "ground_state": {"method": "r²SCAN+U", "program": "dft", "energy_above_hull_meV_per_atom": 61, "magnetic_order": "ferromagnetic"}, "notes_on_the_results": {"notes": ["The second strongest line, at 567 cm⁻¹, is 83% as strong as the strongest, so a small error could make them change places. No line or strength counts as a value, since the structure is unstable.", "The Born charges, as means over directions and each element's atoms, are 2.74 for Ba, 4.28 for La, 3.43 for Mn, 4.58 for Sn and −2.50 for O. A line's dipole needn't follow from the mean Born charges, since their principal values run from 2.67 to 3.88 for Mn and from −3.70 to −1.73 for O.", "An imaginary frequency means that in r²SCAN+U the crystal would distort along that vibration. Moving the atoms along the vibration at 61i cm⁻¹ would lower the space group to P1.", "The remaining notes are on the crystal's structure and ground state.", "The gap depends on the magnetic order: on the k-points of the final runs in r²SCAN+U, an order with opposed spins at +3.3 meV per Mn has a gap about 0.4 eV wider than the given order's."]}, "run_times": {"this_property": ["r²SCAN+U finite-difference Γ-point phonons with their ground state (10 atoms, 180 k-points, spin-polarised): 4.1 min on 16 vCPUs (AMD EPYC).", "r²SCAN+U single point with Berry-phase polarisation, 37 runs (10 atoms, 7×7×7 k-mesh, spin-polarised): 12 to 31 s each on 16 vCPUs, summing to 13 min.", "HSE06 single point (10 atoms, 4×4×4 k-mesh, spin-polarised): 94 s on 16 vCPUs (AMD EPYC).", "HSE06 DFPT permittivity and Born charges with their ground state (10 atoms, 4×4×4 k-mesh, further k-points of its own for the field's response, spin-polarised): 2.9 min on 32 vCPUs (AMD EPYC).", "Together these used 6.4 vCPU-hours."]}}